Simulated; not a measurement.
{"formula": "Pb5Cu2Cl12", "space_group": "C2/m", "property": "Bader charges", "method": {"name": "r²SCAN+rVV10, with Bader's analysis of the density", "program": "our DFT code", "known_error": "In our tests on over 100 crystals, our DFT code's and VASP's mean charges of an element differed by 0.01 e in the median, and by about 0.3 e at most, in perchlorates, where our DFT code's match a calculation with all the electrons."}, "notes": ["A Bader charge is not an oxidation state: in a salt it's usually smaller, and in an alloy it also counts how the atoms share the space.", "Our own script averages the atoms' charges, and gives any maximum of the density on a bond between two like atoms of a non-metal or metalloid to those atoms.", "The values leave out spin–orbit coupling.", "The remaining notes are on the crystal's structure and ground state.", "r²SCAN binds monovalent Cu in halides too weakly against divalent Cu and the metal, by 0.3 to 0.5 eV for each Cu atom in our tests against measurement. So it makes the real CuCl, CuBr and CuI unstable, and halides with less Cu too stable.", "r²SCAN+rVV10 puts Cu's and Ag's filled d levels too high, so such a compound's gap is typically 1 to 2 eV too narrow, and can close.", "With spin–orbit coupling a gap in r²SCAN+rVV10 is usually too narrow, so it needn't be nearer the real one than the gap without."], "values": {"mean_charges_e": {"Pb": 1.35, "Cu": 0.69, "Cl": -0.68}, "mean_basin_volumes_Å3": {"Pb": 24.4, "Cu": 13.2, "Cl": 30.0}}, "structure": {"cell": {"a": 15.402, "b": 7.526, "c": 9.338, "beta": 107.87}, "sites": [["Pb", "2a", 0, 0, 0], ["Pb", "4i", 0.3121, 0, 0.6563], ["Pb", "4i", 0.3186, 0, 0.1603], ["Cu", "4h", 0, 0.179, 0.5], ["Cl", "4i", 0.0064, 0, 0.7078], ["Cl", "4i", 0.4963, 0, 0.7545], ["Cl", "8j", 0.1514, 0.2685, 0.5724], ["Cl", "8j", 0.1564, 0.2517, 0.0799]], "relaxed_in": "r²SCAN+rVV10", "starting_structure": "a calculated one from the Alexandria database"}, "ground_state": {"method": "r²SCAN+rVV10", "program": "our DFT code", "energy_above_hull_meV_per_atom": 74, "magnetic_order": "none"}, "run_times": {"this_property": ["Our DFT code, r²SCAN+rVV10 single point with Bader charges (19 atoms, 96 k-points): 29 s on 16 vCPUs (Intel Xeon)."]}}